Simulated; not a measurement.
{"formula": "Ba4AgGa", "space_group": "P4/mmm", "property": "plasma frequency and Fermi velocity", "method": {"name": "r²SCAN+rVV10", "program": "The DFT code and BoltzTraP2 26.3.1", "known_error": "In our tests on 28 metals, its plasma frequencies missed the measured ones by 13% in the median and were mostly too high, most of all in the magnets Fe and FeSn, at 1.7 and 2.6 times the measured."}, "notes": ["BoltzTraP2 interpolated the bands from 306 irreducible k-points. The sums over the Fermi surface are at 300 K, without spin–orbit coupling. The plasma frequency is Drude's, unscreened. All electrons are taken to have one mean free path λ, which isn't calculated. Correlations that make electrons heavier are left out.", "These are the figures of the magnetic order that is given, and can change much with that order.", "The remaining notes are on the crystal's structure and ground state.", "r²SCAN+rVV10 can give a metal moments that are too large, or that the real one lacks, and can choose the wrong order."], "values": {"plasma_frequency_eV": 2.39, "rms_fermi_velocity_1e5_m_per_s": 3.67, "resistivity_times_mean_free_path_1e-16_ohm_m2": 34.2, "lowest_plasma_frequency_eV": 0.96, "highest_plasma_frequency_eV": 2.85, "resistivity_times_mean_free_path_along_best_axis_1e-16_ohm_m2": 24.4, "resistivity_times_mean_free_path_along_worst_axis_1e-16_ohm_m2": 178}, "structure": {"cell": {"a": 4.11, "c": 15.22}, "sites": [["Ba", "2g", 0, 0, 0.3761], ["Ba", "2h", 0.5, 0.5, 0.1264], ["Ag", "1a", 0, 0, 0], ["Ga", "1d", 0.5, 0.5, 0.5]], "relaxed_in": "r²SCAN+rVV10", "starting_structure": "a calculated one from the Alexandria database"}, "ground_state": {"method": "r²SCAN+rVV10", "program": "dft", "energy_above_hull_meV_per_atom": 14, "magnetic_order": "antiferromagnetic"}, "notes_on_the_results": {"notes": ["The plasma frequency is 2.85 eV in the ab plane and 0.96 along c, with a root mean square of 2.39. On their own k-mesh, these sums have 0.70 states per eV and atom at the Fermi level.", "The resistivity times λ is 24.4 × 10⁻¹⁶ Ω m² in the ab plane and 178 along c, with a harmonic mean of 34.2."]}, "run_times": {"this_property": ["r²SCAN+rVV10 single point with band energies, 7 runs (12 atoms, 288 k-points, spin-polarised): from 53 s (bands at 28 k-points) to 2.5 min (bands at 320 k-points) on 16 vCPUs (AMD EPYC), summing to 12 min.", "BoltzTraP2, band interpolation and Boltzmann transport, 4 runs (12 atoms, 18 bands): from 2 s (28 irreducible k-points) to 5 s (306 irreducible k-points) on 4 vCPUs (AMD EPYC), summing to 13 s.", "Together these used 3.2 vCPU-hours."]}}